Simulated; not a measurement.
{"formula": "Ni3InGa2", "space_group": "P6/mmm", "property": "Bader charges", "method": {"name": "r²SCAN, with Bader's analysis of the density", "program": "our DFT code", "known_error": "In our tests on over 100 crystals, our DFT code's and VASP's mean charges of an element differed by 0.01 e in the median, and by about 0.3 e at most, in perchlorates, where our DFT code's match a calculation with all the electrons."}, "notes": ["A Bader charge is not an oxidation state: in a salt it's usually smaller, and in an alloy it also counts how the atoms share the space.", "Our own script averages the atoms' charges, and gives any maximum of the density on a bond between two like atoms of a non-metal or metalloid to those atoms.", "Electrons between the atoms, as in an electride, count as an atom's unless the density has a maximum there."], "structure": {"cell": {"a": 5.115, "c": 3.911}, "sites": [["Ni", "3f", 0.5, 0, 0], ["In", "1a", 0, 0, 0], ["Ga", "2d", "1/3", "2/3", 0.5]], "relaxed_in": "r²SCAN", "starting_structure": "a calculated one, made by putting other elements into a structure from the Materials Project or the Crystallography Open Database and relaxing it with the learned potential PET-OMat"}, "values": {"mean_charges_e": {"Ni": -0.37, "In": 0.54, "Ga": 0.28}, "mean_basin_volumes_Å3": {"Ni": 13.0, "In": 19.6, "Ga": 15.0}}, "ground_state": {"method": "r²SCAN", "program": "our DFT code", "energy_above_hull_meV_per_atom": 0, "magnetic_order": "none"}, "run_times": {"this_property": ["Our DFT code, r²SCAN single point with Bader charges (6 atoms, 1,300 k-points): 15 s on 4 vCPUs (AMD EPYC)."]}}